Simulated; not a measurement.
{"formula": "Cu4ZnIn", "space_group": "F-43m", "property": "Bader charges", "method": {"name": "r²SCAN, with Bader's analysis of the density", "program": "our DFT code", "known_error": "In our tests on over 100 crystals, our DFT code's and VASP's mean charges of an element differed by 0.01 e in the median, and by about 0.3 e at most, in perchlorates, where our DFT code's match a calculation with all the electrons."}, "notes": ["A Bader charge is not an oxidation state: in a salt it's usually smaller, and in an alloy it also counts how the atoms share the space.", "Our own script averages the atoms' charges, and gives any maximum of the density on a bond between two like atoms of a non-metal or metalloid to those atoms.", "Electrons between the atoms, as in an electride, count as an atom's unless the density has a maximum there."], "structure": {"cell": {"a": 6.894}, "sites": [["Cu", "16e", 0.6254, 0.6254, 0.6254], ["Zn", "4a", 0, 0, 0], ["In", "4c", 0.25, 0.25, 0.25]], "relaxed_in": "r²SCAN", "starting_structure": "a calculated one from the Alexandria database"}, "values": {"mean_charges_e": {"Cu": -0.19, "Zn": 0.31, "In": 0.46}, "mean_basin_volumes_Å3": {"Cu": 12.8, "Zn": 13.7, "In": 17.2}}, "ground_state": {"method": "r²SCAN", "program": "our DFT code", "energy_above_hull_meV_per_atom": 72, "magnetic_order": "none"}, "run_times": {"this_property": ["Our DFT code, r²SCAN single point with Bader charges (6 atoms, 10×10×10 k-mesh): 15 s on 4 vCPUs (AMD EPYC)."]}}